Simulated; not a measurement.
{"formula": "MoMn3Pd12", "space_group": "P4/mmm", "property": "orbital make-up of the electronic states", "method": {"name": "r²SCAN, with Löwdin's projections of the states", "program": "our DFT code", "known_error": "In our tests on 61 crystals, our DFT code and VASP agreed within 0.05 eV on a centre and 1 point on a share nine times in ten, but another choice of orbitals often changes a share by 10 to 60% of itself, and typically moves a centre by 0.1 eV, or by 0.3 for an early metal's d and 0.7 for a metal's p."}, "notes": ["Our DFT code projects the states on free atoms' orbitals, made orthogonal by Löwdin's method, and our own script averages over energy, so counts and shares are approximate.", "A shell's centre is the mean energy of the middle 80% of its filled states, over all its element's atoms, and its marks are the means around their 10% and 90% points. Its count includes its share of the bonds, so a formally empty shell has one too.", "Energies are from the Fermi level, and states are counted down to −12 eV, or −17 for Mo 4d. A shell may have gaps between its marks, so its centre is a mean and needn't be a level. Weight in a distant band can pull a mark far out, and the centre too.", "Densities of states are of both spins, and are converged to about 5%, except beside narrow peaks and in dips. Those at the Fermi level are averaged over about 0.1 eV, so beside a steep edge they take in its tail.", "The rest of the states lies in shells that aren't named, such as most elements' outer s, or in no orbital, as between the atoms. Most metals' empty p shells aren't projected on, so their neighbours' counts and shares take in part of that weight.", "The remaining notes are on the crystal's structure and ground state.", "r²SCAN can give a metal moments that are too large, or that the real one lacks, and can choose the wrong order."], "caution": "The crystal's structure or ground state is in some doubt; see the notes after the results.", "structure": {"cell": {"a": 3.896, "c": 15.662}, "sites": [["Mo", "1a", 0, 0, 0], ["Mn", "1b", 0, 0, 0.5], ["Mn", "2g", 0, 0, 0.2534], ["Pd", "1c", 0.5, 0.5, 0], ["Pd", "1d", 0.5, 0.5, 0.5], ["Pd", "2h", 0.5, 0.5, 0.2485], ["Pd", "4i", 0, 0.5, 0.1215], ["Pd", "4i", 0, 0.5, 0.3752]], "relaxed_in": "r²SCAN", "starting_structure": "a calculated one from the Alexandria database"}, "values": {"filled_shells": {"Mo 4d": {"electrons_per_atom": 5.0, "centre_eV": -3.12, "lower_mark_eV": -5.5, "upper_mark_eV": -0.4}, "Mn 3d": {"electrons_per_atom": 5.4, "centre_eV": -2.91, "lower_mark_eV": -4.6, "upper_mark_eV": -1.1}, "Pd 4d": {"electrons_per_atom": 9.3, "centre_eV": -2.87, "lower_mark_eV": -4.9, "upper_mark_eV": -0.8}}, "states_at_the_fermi_level_per_eV_per_atom": 0.62, "mean_states_per_eV_per_atom_in_ranges_from_the_fermi_level": {"−1.5 to 0 eV": 1.23, "−0.3 to 0 eV": 0.83, "0 to 0.3 eV": 0.52, "0 to 1.5 eV": 0.49}, "shares_at_the_fermi_level_percent": {"Pd 4d": 66, "Mo 4d": 15, "Mn 3d": 5, "the rest": 14}, "states_at_the_fermi_level_per_eV_per_atom_of_its_element": {"Mo 4d": 1.47, "Mn 3d": 0.17, "Pd 4d": 0.54}}, "ground_state": {"method": "r²SCAN", "program": "our DFT code", "energy_above_hull_meV_per_atom": 8, "magnetic_order": "ferromagnetic", "kind_of_order_is_decided_in_this_method": false}, "notes_on_the_results": {"notes": ["Within 1.5 eV of the Fermi level the density of states, per eV and atom and averaged over about 0.1 eV, is highest (1.68) at the lower end of that range. Within 1.5 eV of the Fermi level it is lowest (0.30) at +1.20 eV.", "The remaining notes are on the crystal's structure and ground state.", "The magnetic order is undecided, since the lowest states are too close to rank with confidence."]}, "run_times": {"this_property": ["Our DFT code, r²SCAN single point with density of states, 2 runs (16 atoms, 1,445-point k-mesh for the density of states, spin-polarised): 66 s (243 k-points) and 2.3 min (784 k-points) on 16 vCPUs (AMD EPYC)."]}}